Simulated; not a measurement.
{"material": "amorphous Ta₀.₈Al₀.₂O₂.₃ on SiGe₃", "family": "amorphous insulators on silicon, germanium and other cubic channels", "design": {"channel": "SiGe3", "host": "Ta", "guest": "Al", "share": 0.2, "nitrogen": 0}, "what": "one periodic stack of amorphous Ta₀.₈Al₀.₂O₂.₃ and SiGe₃(001), with two interfaces", "formula": "Al7Ta29Ge64O99Si24", "method": "A stack is periodic, with two abrupt interfaces on SiGe₃(001), and has no native oxide, interlayer, hydrogen or fixed charge. The insulator has just enough extra anions to take the electrons of the faces' cut bonds. The channel is an unstrained, ordered cell of eight atoms, and not a random alloy. The insulator was melted and quenched between the faces by the learned potential PET-MAD, with every mass set to 25 u, under restraints that keep the channel whole, its back bonds free of anions, the anions apart and the film unpolarised. Then r²SCAN relaxed it for up to about eight steps at one k-point, with the channel's inner planes held, and lined up the two sides by the potentials at their atoms. The insulator's edges are medians over 6 cells of the glass alone, which PET-MAD quenched and r²SCAN relaxed. They are from PBE0 with 1/ε∞ of exact exchange, in one snapshot of PET-MAD's zero-point and 300 K vibrations. The channel's edges are HSE06's at r²SCAN's lattice, with the valence edge raised as spin–orbit coupling raises r²SCAN's. The code is our DFT code, but for the channel's lattice and spin–orbit shift and the glass's ε∞, which are VASP's.", "check_against_measurements": {"summary": "This method failed its check, against internal photoemission from one group on 12 channels and photoemission from seven groups on silicon. Between channels, a change in the insulator's conduction edge over the channel's valence edge was 0.68 eV off (root mean square), where 0.5 was allowed and predicting no change gives 0.70. A change of insulator was 0.69 eV off for electrons, against 0.64, and 0.87 for holes, against 0.92. Without silica, both were about twice as far off as predicting no change. Against internal photoemission, the conduction edges of insulators other than silica lay 0.5 eV too low on silicon, on average, and 0.5 eV too high on germanium. Barriers for holes were 0.7 eV too high on average, and Al₂O₃'s and HfO₂'s on silicon 0.9 to 2.3 eV too high. Nine of the alloy channels weren't compared, SiGe among them. The channel's gap, which the barrier for electrons subtracts, is unchecked, as are the density, the permittivity and the bonds.", "properties": {}}, "caveats": ["The potential feels no long-range field, and it sets where the ions near the interface end up, and so the interface's dipole. Melting eight pairs again in r²SCAN moved their mean barriers by up to 0.7 eV, and the standard errors leave that out.", "A stack has a gap if r²SCAN gives it over 0.3 eV at its one k-point. The others are averaged in, and the mean is unsound if they are the majority.", "By our own rule, a cell is partly crystallised if its cations' strongest Bragg peak is over half a perfect crystal's. Glassy ones have 0.15 to 0.4 of it, and some lie between.", "The hybrid's gaps of these glasses can miss those of real films by about 2 eV either way. Silica's is 9.9 eV against a measured 8.9 (Afanas'ev and Stesmans, 2000)."], "this_stack": {"electron_barrier_ev": 1.121, "hole_barrier_ev": 3.731, "r2scan_gap_at_one_k_point_ev": 1.229}, "mean_of_all_stacks": {"electron_barrier_ev": 1.413, "hole_barrier_ev": 3.435, "percent_with_a_gap": 100.0}, "partly_crystallised": false, "strongest_bragg_peak_of_the_cations": 0.249, "mean_atom_of_the_channel_faces": {"bonds_to_insulator_anions": 2.0, "bonds_to_insulator_cations": 0.0, "bonds_along_the_face": 0.0, "share_with_under_four_bonds": 0.0}, "largest_force_left_ev_angstrom": 0.118, "quench_ps": 13.8, "structure_from_learned_potential": {"lattice_angstrom": [[11.229, 0.0, 0.0], [0.0, 11.229, 0.0], [0.0, 0.0, 32.162]], "sites_fractional": [["Ge", 0.0241, 0.0261, 0.4364], ["Ge", 0.2219, 0.2557, 0.4335], ["Ge", 0.0222, 0.5396, 0.4389], ["Ge", 0.2547, 0.7324, 0.4422], ["Ge", 0.5204, 0.0254, 0.4298], ["Ge", 0.7223, 0.2345, 0.4287], ["Ge", 0.5157, 0.5049, 0.4308], ["Ge", 0.7046, 0.7483, 0.4352], ["Ge", 0.3703, 0.1366, 0.3928], ["Ge", 0.3711, 0.621, 0.3915], ["Ge", 0.8745, 0.1208, 0.3917], ["Ge", 0.8716, 0.6419, 0.3969], ["Si", 0.1149, 0.3924, 0.3911], ["Si", 0.1391, 0.8782, 0.3978], ["Si", 0.624, 0.3752, 0.3858], ["Si", 0.6219, 0.8857, 0.3858], ["Si", 0.2512, 0.001, 0.3515], ["Si", 0.248, 0.4997, 0.3488], ["Si", 0.7538, 0.0006, 0.3473], ["Si", 0.7554, 0.5051, 0.3506], ["Ge", 0.9983, 0.2541, 0.3498], ["Ge", 0.0063, 0.7589, 0.3526], ["Ge", 0.497, 0.2515, 0.3471], ["Ge", 0.4967, 0.7501, 0.3485], ["Ge", 0.1264, 0.1236, 0.3055], ["Ge", 0.3736, 0.3764, 0.3055], ["Ge", 0.1264, 0.6236, 0.3055], ["Ge", 0.3736, 0.8764, 0.3055], ["Ge", 0.6264, 0.1236, 0.3055], ["Ge", 0.8736, 0.3764, 0.3055], ["Ge", 0.6264, 0.6236, 0.3055], ["Ge", 0.8736, 0.8764, 0.3055], ["Ge", 0.0014, 0.9986, 0.2609], ["Ge", 0.2486, 0.2514, 0.2609], ["Ge", 0.0014, 0.4986, 0.2609], ["Ge", 0.2486, 0.7514, 0.2609], ["Ge", 0.5014, 0.9986, 0.2609], ["Ge", 0.7486, 0.2514, 0.2609], ["Ge", 0.5014, 0.4986, 0.2609], ["Ge", 0.7486, 0.7514, 0.2609], ["Ge", 0.3736, 0.1236, 0.2172], ["Ge", 0.3736, 0.6236, 0.2172], ["Ge", 0.8736, 0.1236, 0.2172], ["Ge", 0.8736, 0.6236, 0.2172], ["Si", 0.1264, 0.3764, 0.2172], ["Si", 0.1264, 0.8764, 0.2172], ["Si", 0.6264, 0.3764, 0.2172], ["Si", 0.6264, 0.8764, 0.2172], ["Si", 0.2486, 0.9986, 0.1746], ["Si", 0.2486, 0.4986, 0.1746], ["Si", 0.7486, 0.9986, 0.1746], ["Si", 0.7486, 0.4986, 0.1746], ["Ge", 0.0014, 0.2514, 0.1746], ["Ge", 0.0014, 0.7514, 0.1746], ["Ge", 0.5014, 0.2514, 0.1746], ["Ge", 0.5014, 0.7514, 0.1746], ["Ge", 0.1264, 0.1236, 0.1309], ["Ge", 0.3736, 0.3764, 0.1309], ["Ge", 0.1264, 0.6236, 0.1309], ["Ge", 0.3736, 0.8764, 0.1309], ["Ge", 0.6264, 0.1236, 0.1309], ["Ge", 0.8736, 0.3764, 0.1309], ["Ge", 0.6264, 0.6236, 0.1309], ["Ge", 0.8736, 0.8764, 0.1309], ["Ge", 0.9955, 0.0039, 0.0861], ["Ge", 0.253, 0.2492, 0.0866], ["Ge", 0.0064, 0.4977, 0.0829], ["Ge", 0.2493, 0.7506, 0.0842], ["Ge", 0.5076, 0.9916, 0.0852], ["Ge", 0.7559, 0.2481, 0.0854], ["Ge", 0.4977, 0.5042, 0.0887], ["Ge", 0.7549, 0.7501, 0.0853], ["Ge", 0.3743, 0.1133, 0.045], ["Ge", 0.3797, 0.6228, 0.0406], ["Ge", 0.8735, 0.1215, 0.0366], ["Ge", 0.8777, 0.6251, 0.0393], ["Si", 0.1469, 0.3804, 0.0403], ["Si", 0.1241, 0.8849, 0.0446], ["Si", 0.6326, 0.3873, 0.0503], ["Si", 0.644, 0.8813, 0.04], ["Si", 0.2325, 0.0138, 0.0011], ["Si", 0.3044, 0.4667, 0.9956], ["Si", 0.7707, 0.981, 0.9878], ["Si", 0.7273, 0.5155, 0.0024], ["Ge", 0.0406, 0.2298, 0.001], ["Ge", 0.9866, 0.7815, 0.9989], ["Ge", 0.5029, 0.2595, 0.0132], ["Ge", 0.5361, 0.7317, 0.001], ["O", 0.7712, 0.0712, 0.5289], ["O", 0.5494, 0.6481, 0.5199], ["O", 0.8546, 0.504, 0.567], ["O", 0.6777, 0.6906, 0.8471], ["Ta", 0.2735, 0.0627, 0.7715], ["Al", 0.3312, 0.5578, 0.8991], ["Ta", 0.3665, 0.8497, 0.919], ["O", 0.4495, 0.4368, 0.6751], ["O", 0.2069, 0.8719, 0.7911], ["O", 0.1246, 0.1424, 0.4494], ["Ta", 0.9213, 0.1274, 0.62], ["O", 0.5281, 0.1771, 0.5812], ["Ta", 0.3255, 0.3325, 0.6972], ["Ta", 0.5343, 0.4937, 0.536], ["Ta", 0.1667, 0.7295, 0.7593], ["O", 0.989, 0.2995, 0.7532], ["O", 0.4997, 0.8805, 0.6821], ["Ta", 0.4963, 0.8192, 0.5075], ["O", 0.884, 0.5467, 0.7145], ["O", 0.6372, 0.9364, 0.609], ["Ta", 0.6511, 0.0606, 0.5672], ["O", 0.6771, 0.4122, 0.5305], ["O", 0.2285, 0.3262, 0.4845], ["Ta", 0.6793, 0.1517, 0.7186], ["Ta", 0.7508, 0.8669, 0.6514], ["O", 0.4429, 0.9328, 0.464], ["O", 0.2985, 0.9285, 0.9679], ["O", 0.5376, 0.6552, 0.7088], ["O", 0.3201, 0.4411, 0.8601], ["O", 0.0964, 0.0507, 0.7532], ["O", 0.8123, 0.2582, 0.7051], ["O", 0.5678, 0.3207, 0.8953], ["O", 0.9306, 0.6411, 0.8556], ["Ta", 0.2451, 0.3304, 0.542], ["O", 0.9997, 0.8013, 0.7788], ["O", 0.1384, 0.632, 0.4582], ["O", 0.3787, 0.9716, 0.6173], ["O", 0.7601, 0.4882, 0.8868], ["O", 0.8337, 0.0675, 0.7548], ["O", 0.4944, 0.7951, 0.9525], ["O", 0.9942, 0.519, 0.6399], ["Al", 0.5955, 0.3511, 0.787], ["O", 0.4923, 0.5795, 0.8838], ["O", 0.5393, 0.7947, 0.7835], ["Ta", 0.795, 0.573, 0.8341], ["Al", 0.6009, 0.461, 0.8785], ["O", 0.7842, 0.427, 0.969], ["Ta", 0.8467, 0.5644, 0.6212], ["O", 0.0013, 0.3041, 0.9543], ["O", 0.8749, 0.883, 0.9788], ["O", 0.6414, 0.457, 0.8243], ["O", 0.7109, 0.5134, 0.652], ["O", 0.7877, 0.3296, 0.4657], ["Al", 0.998, 0.3424, 0.8155], ["O", 0.1547, 0.0604, 0.8297], ["O", 0.38, 0.9615, 0.748], ["O", 0.9958, 0.0748, 0.5726], ["O", 0.0726, 0.8183, 0.8687], ["O", 0.1778, 0.5992, 0.7916], ["Ta", 0.7922, 0.1021, 0.8179], ["Ta", 0.4643, 0.794, 0.7296], ["Al", 0.0833, 0.3963, 0.6278], ["O", 0.1568, 0.5427, 0.8883], ["O", 0.6355, 0.6068, 0.4378], ["O", 0.4056, 0.6796, 0.64], ["O", 0.6674, 0.1994, 0.7812], ["O", 0.713, 0.0328, 0.9462], ["O", 0.3065, 0.736, 0.7272], ["O", 0.297, 0.5159, 0.9498], ["O", 0.807, 0.8074, 0.7062], ["O", 0.3933, 0.3554, 0.9918], ["O", 0.3684, 0.1259, 0.8155], ["O", 0.3478, 0.7449, 0.4866], ["Ta", 0.0456, 0.6592, 0.9022], ["O", 0.5411, 0.2191, 0.707], ["O", 0.2859, 0.1937, 0.7345], ["Ta", 0.4771, 0.8196, 0.6224], ["O", 0.282, 0.4399, 0.7397], ["O", 0.2234, 0.2439, 0.8903], ["O", 0.3567, 0.2098, 0.6505], ["O", 0.0005, 0.3722, 0.8721], ["O", 0.4752, 0.4492, 0.4795], ["Al", 0.9244, 0.099, 0.5248], ["O", 0.6538, 0.8166, 0.4816], ["Ta", 0.3115, 0.4629, 0.7989], ["O", 0.0649, 0.7477, 0.9523], ["Ta", 0.8404, 0.4062, 0.7391], ["O", 0.6849, 0.0953, 0.8606], ["O", 0.8993, 0.9738, 0.8278], ["O", 0.4489, 0.8001, 0.5656], ["O", 0.7987, 0.6578, 0.7802], ["O", 0.8452, 0.7279, 0.6258], ["O", 0.9306, 0.26, 0.5276], ["Ta", 0.8479, 0.3964, 0.5161], ["O", 0.7628, 0.1533, 0.6063], ["O", 0.9905, 0.1038, 0.6773], ["O", 0.6345, 0.6134, 0.9834], ["O", 0.1558, 0.3679, 0.8146], ["O", 0.1955, 0.3696, 0.665], ["O", 0.9817, 0.2811, 0.624], ["Ta", 0.8998, 0.7108, 0.7386], ["O", 0.5839, 0.2076, 0.9706], ["Ta", 0.5156, 0.7094, 0.8354], ["Ta", 0.8863, 0.3838, 0.9219], ["O", 0.1436, 0.1156, 0.9824], ["O", 0.5368, 0.5239, 0.5956], ["O", 0.2887, 0.7139, 0.9056], ["O", 0.5481, 0.9735, 0.5334], ["O", 0.9015, 0.2173, 0.8235], ["O", 0.2731, 0.968, 0.8898], ["O", 0.4647, 0.8352, 0.8675], ["O", 0.4424, 0.3621, 0.7896], ["O", 0.8728, 0.9539, 0.6322], ["O", 0.6194, 0.1333, 0.4525], ["Ta", 0.6294, 0.1746, 0.9155], ["O", 0.6239, 0.7342, 0.6357], ["O", 0.3869, 0.3997, 0.552], ["O", 0.9574, 0.492, 0.4868], ["O", 0.9683, 0.0028, 0.4857], ["O", 0.4631, 0.1124, 0.9001], ["O", 0.6805, 0.4173, 0.7461], ["Ta", 0.3825, 0.1291, 0.6036], ["O", 0.4042, 0.6077, 0.8063], ["O", 0.6984, 0.0142, 0.6871], ["O", 0.0595, 0.6934, 0.7152], ["O", 0.7873, 0.2523, 0.9115], ["O", 0.8824, 0.4455, 0.7974], ["O", 0.9501, 0.5522, 0.9298], ["Al", 0.1669, 0.3832, 0.8718], ["Ta", 0.3172, 0.1191, 0.8721], ["Ta", 0.5403, 0.5659, 0.6536], ["O", 0.1401, 0.4083, 0.5759], ["Ta", 0.0625, 0.9195, 0.825], ["Ta", 0.9728, 0.1388, 0.732], ["O", 0.2643, 0.1745, 0.5637]]}, "structure_after_r2scan": {"lattice_angstrom": [[11.229, 0.0, 0.0], [0.0, 11.229, 0.0], [0.0, 0.0, 32.162]], "sites_fractional": [["Ge", 0.0205, 0.0209, 0.4368], ["Ge", 0.2175, 0.2495, 0.4338], ["Ge", 0.0197, 0.533, 0.4399], ["Ge", 0.2475, 0.7254, 0.4404], ["Ge", 0.5188, 0.0228, 0.4298], ["Ge", 0.7203, 0.2291, 0.4292], ["Ge", 0.5146, 0.4999, 0.4289], ["Ge", 0.7014, 0.7415, 0.434], ["Ge", 0.3692, 0.1353, 0.3938], ["Ge", 0.3691, 0.6175, 0.3912], ["Ge", 0.8732, 0.1178, 0.3922], ["Ge", 0.8714, 0.6374, 0.3979], ["Si", 0.1145, 0.3886, 0.392], ["Si", 0.1359, 0.8757, 0.3983], ["Si", 0.6253, 0.3707, 0.386], ["Si", 0.6208, 0.8827, 0.3864], ["Si", 0.2497, 0.9999, 0.3515], ["Si", 0.246, 0.4968, 0.3482], ["Si", 0.7519, 0.9986, 0.3472], ["Si", 0.7544, 0.5032, 0.3504], ["Ge", 0.997, 0.2523, 0.3497], ["Ge", 0.0051, 0.756, 0.3524], ["Ge", 0.4962, 0.2495, 0.347], ["Ge", 0.4954, 0.7488, 0.3482], ["Ge", 0.1264, 0.1236, 0.3055], ["Ge", 0.3736, 0.3764, 0.3055], ["Ge", 0.1264, 0.6236, 0.3055], ["Ge", 0.3736, 0.8764, 0.3055], ["Ge", 0.6264, 0.1236, 0.3055], ["Ge", 0.8736, 0.3764, 0.3055], ["Ge", 0.6264, 0.6236, 0.3055], ["Ge", 0.8736, 0.8764, 0.3055], ["Ge", 0.0014, 0.9986, 0.2609], ["Ge", 0.2486, 0.2514, 0.2609], ["Ge", 0.0014, 0.4986, 0.2609], ["Ge", 0.2486, 0.7514, 0.2609], ["Ge", 0.5014, 0.9986, 0.2609], ["Ge", 0.7486, 0.2514, 0.2609], ["Ge", 0.5014, 0.4986, 0.2609], ["Ge", 0.7486, 0.7514, 0.2609], ["Ge", 0.3736, 0.1236, 0.2172], ["Ge", 0.3736, 0.6236, 0.2172], ["Ge", 0.8736, 0.1236, 0.2172], ["Ge", 0.8736, 0.6236, 0.2172], ["Si", 0.1264, 0.3764, 0.2172], ["Si", 0.1264, 0.8764, 0.2172], ["Si", 0.6264, 0.3764, 0.2172], ["Si", 0.6264, 0.8764, 0.2172], ["Si", 0.2486, 0.9986, 0.1746], ["Si", 0.2486, 0.4986, 0.1746], ["Si", 0.7486, 0.9986, 0.1746], ["Si", 0.7486, 0.4986, 0.1746], ["Ge", 0.0014, 0.2514, 0.1746], ["Ge", 0.0014, 0.7514, 0.1746], ["Ge", 0.5014, 0.2514, 0.1746], ["Ge", 0.5014, 0.7514, 0.1746], ["Ge", 0.1264, 0.1236, 0.1309], ["Ge", 0.3736, 0.3764, 0.1309], ["Ge", 0.1264, 0.6236, 0.1309], ["Ge", 0.3736, 0.8764, 0.1309], ["Ge", 0.6264, 0.1236, 0.1309], ["Ge", 0.8736, 0.3764, 0.1309], ["Ge", 0.6264, 0.6236, 0.1309], ["Ge", 0.8736, 0.8764, 0.1309], ["Ge", 0.9944, 0.0022, 0.0865], ["Ge", 0.2536, 0.2468, 0.0873], ["Ge", 0.0061, 0.4958, 0.0837], ["Ge", 0.2495, 0.7486, 0.0848], ["Ge", 0.5068, 0.9908, 0.0861], ["Ge", 0.7566, 0.2464, 0.0864], ["Ge", 0.4963, 0.5038, 0.0883], ["Ge", 0.7552, 0.7477, 0.0858], ["Ge", 0.3722, 0.1094, 0.0449], ["Ge", 0.3725, 0.6195, 0.039], ["Ge", 0.8692, 0.1174, 0.0369], ["Ge", 0.8752, 0.619, 0.0394], ["Si", 0.1409, 0.3723, 0.0411], ["Si", 0.1199, 0.8784, 0.0455], ["Si", 0.6305, 0.3811, 0.0511], ["Si", 0.6381, 0.8749, 0.0412], ["Si", 0.229, 0.0054, 0.0029], ["Si", 0.2925, 0.4577, 0.9974], ["Si", 0.7635, 0.9741, 0.9914], ["Si", 0.7238, 0.5082, 0.0037], ["Ge", 0.0379, 0.2199, 0.0024], ["Ge", 0.98, 0.7778, 0.0002], ["Ge", 0.4995, 0.2566, 0.0141], ["Ge", 0.5342, 0.7248, 0.0017], ["O", 0.7605, 0.058, 0.5303], ["O", 0.542, 0.6347, 0.5191], ["O", 0.8496, 0.4955, 0.5704], ["O", 0.6656, 0.6793, 0.8493], ["Ta", 0.2681, 0.0318, 0.7704], ["Al", 0.3148, 0.5415, 0.9012], ["Ta", 0.3597, 0.8361, 0.9217], ["O", 0.4386, 0.4141, 0.6715], ["O", 0.1961, 0.8528, 0.786], ["O", 0.1245, 0.1336, 0.4501], ["Ta", 0.9081, 0.1009, 0.6229], ["O", 0.519, 0.1578, 0.5836], ["Ta", 0.3271, 0.3027, 0.6978], ["Ta", 0.5267, 0.4793, 0.533], ["Ta", 0.1565, 0.7082, 0.7542], ["O", 0.9727, 0.2863, 0.7546], ["O", 0.5279, 0.849, 0.6824], ["Ta", 0.4917, 0.809, 0.5056], ["O", 0.8614, 0.5354, 0.7144], ["O", 0.6249, 0.9188, 0.6104], ["Ta", 0.6427, 0.0446, 0.5692], ["O", 0.6737, 0.4052, 0.5312], ["O", 0.2184, 0.3178, 0.4854], ["Ta", 0.6574, 0.1494, 0.7214], ["Ta", 0.7238, 0.8441, 0.6566], ["O", 0.4434, 0.9297, 0.4648], ["O", 0.2963, 0.9154, 0.9712], ["O", 0.5289, 0.6246, 0.7082], ["O", 0.3059, 0.4239, 0.8622], ["O", 0.0785, 0.0354, 0.7576], ["O", 0.7977, 0.2455, 0.7064], ["O", 0.5593, 0.297, 0.8897], ["O", 0.9138, 0.6314, 0.8586], ["Ta", 0.2392, 0.3118, 0.5426], ["O", 0.9896, 0.7806, 0.7781], ["O", 0.1324, 0.629, 0.4595], ["O", 0.3677, 0.9441, 0.6207], ["O", 0.7481, 0.4705, 0.8875], ["O", 0.8156, 0.0552, 0.7561], ["O", 0.4951, 0.7877, 0.9523], ["O", 0.9832, 0.4845, 0.6446], ["Al", 0.5815, 0.3346, 0.7915], ["O", 0.4786, 0.5613, 0.8856], ["O", 0.5274, 0.7642, 0.7826], ["Ta", 0.7812, 0.5616, 0.8359], ["Al", 0.5878, 0.4432, 0.8794], ["O", 0.7773, 0.4169, 0.97], ["Ta", 0.8401, 0.5434, 0.6258], ["O", 0.9922, 0.2895, 0.9551], ["O", 0.8682, 0.8783, 0.9805], ["O", 0.6249, 0.453, 0.8249], ["O", 0.6985, 0.4852, 0.6516], ["O", 0.7858, 0.319, 0.4683], ["Al", 0.9829, 0.3278, 0.8164], ["O", 0.1545, 0.0347, 0.8301], ["O", 0.3758, 0.9349, 0.7445], ["O", 0.9772, 0.047, 0.5749], ["O", 0.0686, 0.7999, 0.866], ["O", 0.1663, 0.5769, 0.7862], ["Ta", 0.7808, 0.0837, 0.819], ["Ta", 0.4622, 0.7664, 0.728], ["Al", 0.0788, 0.3677, 0.6303], ["O", 0.145, 0.5339, 0.8859], ["O", 0.635, 0.5991, 0.4385], ["O", 0.395, 0.6636, 0.6408], ["O", 0.6498, 0.1828, 0.7848], ["O", 0.7, 0.0239, 0.9502], ["O", 0.3003, 0.7146, 0.7245], ["O", 0.2689, 0.4888, 0.95], ["O", 0.779, 0.8036, 0.7133], ["O", 0.3962, 0.3604, 0.9942], ["O", 0.3657, 0.0887, 0.8143], ["O", 0.3455, 0.7378, 0.4839], ["Ta", 0.0341, 0.6466, 0.9033], ["O", 0.5144, 0.2188, 0.7114], ["O", 0.2753, 0.1648, 0.7346], ["Ta", 0.4675, 0.7978, 0.6198], ["O", 0.2877, 0.4108, 0.7407], ["O", 0.2143, 0.2225, 0.8878], ["O", 0.3484, 0.1812, 0.6499], ["O", 0.9898, 0.3564, 0.8729], ["O", 0.4719, 0.4372, 0.4771], ["Al", 0.9138, 0.0876, 0.5265], ["O", 0.6489, 0.8054, 0.4819], ["Ta", 0.2977, 0.4416, 0.8001], ["O", 0.0504, 0.7396, 0.9521], ["Ta", 0.8269, 0.3931, 0.7403], ["O", 0.6787, 0.0698, 0.8628], ["O", 0.8932, 0.9586, 0.8276], ["O", 0.4389, 0.7797, 0.5642], ["O", 0.7897, 0.6437, 0.7815], ["O", 0.834, 0.705, 0.6389], ["O", 0.9228, 0.2483, 0.5313], ["Ta", 0.8457, 0.3878, 0.5175], ["O", 0.7522, 0.1359, 0.609], ["O", 0.9777, 0.079, 0.6807], ["O", 0.6319, 0.6061, 0.9843], ["O", 0.1414, 0.3518, 0.8151], ["O", 0.1912, 0.3397, 0.6676], ["O", 0.9793, 0.25, 0.6265], ["Ta", 0.883, 0.6992, 0.7384], ["O", 0.5674, 0.2069, 0.9681], ["Ta", 0.5016, 0.6868, 0.8364], ["Ta", 0.8757, 0.3675, 0.9234], ["O", 0.1417, 0.1074, 0.9832], ["O", 0.5211, 0.5075, 0.5939], ["O", 0.2811, 0.6971, 0.9133], ["O", 0.5367, 0.9586, 0.536], ["O", 0.8869, 0.2021, 0.8246], ["O", 0.2594, 0.9518, 0.8937], ["O", 0.4438, 0.8124, 0.8664], ["O", 0.4295, 0.339, 0.7966], ["O", 0.8471, 0.934, 0.6383], ["O", 0.6172, 0.1295, 0.4537], ["Ta", 0.6178, 0.156, 0.9158], ["O", 0.6161, 0.7086, 0.6314], ["O", 0.3829, 0.3799, 0.5498], ["O", 0.9564, 0.4819, 0.4883], ["O", 0.9627, 0.9993, 0.4862], ["O", 0.4537, 0.0874, 0.8998], ["O", 0.6676, 0.395, 0.7497], ["Ta", 0.3733, 0.1011, 0.6033], ["O", 0.3869, 0.5868, 0.8087], ["O", 0.6749, 0.0162, 0.6903], ["O", 0.0413, 0.6805, 0.7125], ["O", 0.7753, 0.237, 0.9134], ["O", 0.8682, 0.4321, 0.799], ["O", 0.9442, 0.5351, 0.9307], ["Al", 0.1549, 0.3656, 0.8725], ["Ta", 0.3069, 0.0955, 0.8709], ["Ta", 0.5303, 0.5416, 0.6508], ["O", 0.1383, 0.3864, 0.5793], ["Ta", 0.0538, 0.9004, 0.8225], ["Ta", 0.9571, 0.1224, 0.7343], ["O", 0.2601, 0.1541, 0.563]]}, "definitions": "The barrier for holes is the channel's valence edge less the insulator's, and that for electrons is the insulator's conduction edge less the channel's. By our own rule, the glass's valence edge passes over one filled level for every 20 anions, which in oxides usually puts it 0.2 to 0.7 eV under the highest, and with nitrogen can put it further. Its conduction edge passes over up to as many empty levels that are spread over fewer than ten atoms.", "run_times": ["r²SCAN and HSE06 on the channel's crystal in our DFT code (8 atoms): 227 s on 16 vCPUs (AMD EPYC).", "melt, quench and vibrations of the glass with PET-MAD, 6 runs (99 atoms): 953 to 1,958 s each on 4 vCPUs (AMD EPYC, Intel Xeon).", "r²SCAN relaxation of the glass in our DFT code, 6 runs (99 atoms): 158 to 726 s each on 16 vCPUs (AMD EPYC, Intel Xeon).", "levels of the glass in our DFT code, once with HSE06 and twice with dielectric-dependent PBE0, 6 runs (99 atoms): 234 to 569 s each on 16 vCPUs (AMD EPYC, Intel Xeon).", "melt and quench of the insulator on the channel with PET-MAD, 10 runs (223 atoms): 582 to 955 s each on 16 vCPUs (Intel Xeon).", "r²SCAN relaxation of the stack in our DFT code, 10 runs (223 atoms): 179 to 916 s each on 16 vCPUs (AMD EPYC, Intel Xeon)."]}